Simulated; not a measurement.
{"step": "ZrF* + H* → Zr* + HF*", "face": "D0₂₃-ZrAl₃(110)", "about": "Part of a network of reactions for the thermal atomic layer deposition of ZrAl3 on itself. The slab was cut from the crystal at rev-vdW-DF2's lattice (a = 4.007, c = 17.296 Å), and is 8.6 Å thick, with its lowest 57% of atoms held and Al outermost. In rev-vdW-DF2 it had the lowest surface energy of 26 endings of 5 low-index faces that aren't polar, each in its smallest cell, at chemical potentials midway between those of the film's equilibria with its two neighbouring solids. In rev-vdW-DF2's tests of this slab with Cl, CO and an adatom, a finer k-mesh than the energies' moved an energy of adsorption by up to 0.03 eV (1.9%), a wider cell (where the site was the same) by 0.01 eV (0.7%), and more held layers by 0.05 eV (3.6%), where the percentages are of those energies' mean size. The film is taken to be this form of the crystal, though it may grow in another, or be amorphous.", "method": "Plane-wave PAW DFT in our DFT code. rev-vdW-DF2 made the structures and vibrations, from starts that learned potentials proposed, and r²SCAN+rVV10, optB88-vdW and RPBE are single points on those structures. optB88-vdW is close kin to rev-vdW-DF2, so their agreement shows little, and RPBE has no dispersion, so it binds large fragments too weakly. A star marks what is adsorbed. Each fragment is alone in its cell on a clean face, where a film that grows is crowded and rough. Energies are electronic, with no zero-point energy unless they say so. The slab is Al66Zr18, with its lowest 48 atoms held, in a cell of 1.47 nm² by 25 Å, with a dipole correction. Its k-mesh is 2×2 shifted for structures and 3×3 shifted for energies, which are extrapolated from a Gaussian smearing of 0.2 eV. Each energy had a search for lower electronic states. rev-vdW-DF2's also tested for a magnet, and the other methods have spin only where it found one. Wavenumbers are with the slab held still, so by the reduced mass the stretch of a bond to one of its atoms is too low, by up to about half where that atom is much the lighter. Reactants and products are each at their lowest found, and apart, from runs that aren't among those timed here. Atoms count as bonded within 1.22 times the sum of their covalent radii plus 0.1 Å, and hollows of different stacking aren't told apart.", "search": "The learned potential PET-MAD began 18 scans and 40 guesses with the bonds half made, and refined the lowest, which it also tried at 24 other places. Another learned potential climbed from 32 copies of the lowest tops. DFT tried 3 of the lowest paths, and a lower one may exist. Moves between sites and conformers are taken to be faster than the step. One calculator jumped between all these structures, which is the likely cause of any warning on its trajectory's energy.", "known_errors": ["Against 15 barriers of small molecules on Ru, Rh, Ir and NiAl, derived from measurements (three are those of functionals that match molecular beams, one of them RPBE), the mean absolute error was 0.41 eV (46% of the mean size) in rev-vdW-DF2, 0.50 (55%) in r²SCAN+rVV10, 0.35 (39%) in optB88-vdW and 0.16 (18%) in RPBE. On average rev-vdW-DF2 put the 7 from the gas 0.56 eV (77%) too low, the 5 splittings on the surface 0.29 eV (31%) too low and the 3 recombinations 0.28 eV (22%) too high. In rev-vdW-DF2, 29 differences between them of over 0.2 eV (0.87 on average) were 58% off, and 86% had the right sign. So rev-vdW-DF2 missed our pass mark (0.2 eV and 25%, with differences under 50% off and 85% right in sign). RPBE met it. Trends between faces are barely tested. No measured case had a halogen, a precursor or a large ligand, or was on Mo or a silicide.", "In all 26 whole reactions that were checked against tabulated enthalpies (of metal halides, carbonyls and RuO₄), all four methods put the way from the gaseous precursor to the film too far uphill, by a mean 1.6 to 1.9 eV a molecule (47% to 57% of the mean size). Their spread doesn't show this error, and how it's shared among the steps is unknown.", "A random 162 steps were searched again on PET-MAD alone, about three times as hard and from another seed. In rev-vdW-DF2 its top was over 0.1 eV lower (about 14% of a typical barrier) in 24, and that much higher in 11. Only 10 of the lower ones were converged saddles that lead to the products, and those were at most 0.5 eV lower.", "As a test of the program alone, VASP made r²SCAN+rVV10 single points on the same structures for 1099 steps of smaller fragments without spin. Its barriers differed from our DFT code's by a mean 0.004 eV (0.6% of their mean size), and by at most 0.03."], "outcome": "The top is a saddle that was converged on DFT's forces, with a negative curvature along its mode. DFT relaxations from its two sides gave the structures before and after it. Those could stop at 0.05 eV/Å, so either may be a shelf and no true minimum. It's the highest point of a path of several stages, not all of which DFT followed.", "top_above_the_reactants_eV": {"rev-vdW-DF2": 2.6, "r²SCAN+rVV10": 2.7, "optB88-vdW": 2.69, "RPBE": 2.55, "range": "0.15 eV, 6% of their mean size (0.10 eV without RPBE)"}, "reaction_energy_eV": {"rev-vdW-DF2": 2.58, "r²SCAN+rVV10": 2.68, "optB88-vdW": 2.67, "RPBE": 2.55, "range": "0.13 eV, 5% of their mean size (0.10 eV without RPBE)", "signs": "agree"}, "rates": {"about": "By transition-state theory, at kT/h over the highest in free energy of the top and the two sides, with no tunnelling, diffusion or count of equivalent paths. Where two fragments meet, a constant is per site, and is to be multiplied by both coverages. The adsorbate's atoms vibrate harmonically on a rigid slab, with imaginary modes and those under 50 cm⁻¹ raised to that, which understates the entropy of what is loosely bound.", "°C": [200, 300, 400], "forward": {"rev-vdW-DF2_zero_point_change_to_the_top_eV": 0.05, "rev-vdW-DF2_prefactor_over_the_top_at_300_°C_per_s": "7.8e+12", "log10_rate_constant_per_s": {"rev-vdW-DF2": [-15.4, -10.4, -6.9], "r²SCAN+rVV10": [-16.5, -11.3, -7.7], "optB88-vdW": [-16.4, -11.2, -7.6], "RPBE": [-14.9, -10.0, -6.6], "range": [1.6, 1.3, 1.1], "range_without_RPBE": [1.1, 0.9, 0.8]}}, "backward": {"rev-vdW-DF2_zero_point_change_to_the_top_eV": -0.01, "rev-vdW-DF2_prefactor_over_the_top_at_300_°C_per_s": "2.9e+12", "log10_rate_constant_per_s": {"rev-vdW-DF2": [12.5, 12.5, 12.5], "r²SCAN+rVV10": [12.4, 12.4, 12.4], "optB88-vdW": [12.5, 12.5, 12.5], "RPBE": [12.6, 12.6, 12.6], "range": [0.2, 0.2, 0.2], "range_without_RPBE": [0.1, 0.1, 0.1]}}}, "in_rev-vdW-DF2": {"apart": {"ZrF*": "Zr to 5 Al", "H*": "H to 2 Al", "Zr*": "Zr to 5 Al and 2 Zr", "HF*": "F to 1 Al"}, "along_the_path": {"before": {"eV_against_the_top_on_the_structures_mesh": -0.52, "parting_Zr1–F2_Å": 2.35, "forming_F2–H3_Å": 1.0, "bonded": "Zr to 5 Al and 1 Zr"}, "top": {"eV_against_the_top_on_the_structures_mesh": 0.0, "parting_Zr1–F2_Å": 4.09, "forming_F2–H3_Å": 0.98, "bonded": "Zr to 5 Al and 2 Zr"}, "after": {"eV_against_the_top_on_the_structures_mesh": -0.01, "parting_Zr1–F2_Å": 4.14, "forming_F2–H3_Å": 1.01, "bonded": "Zr to 5 Al and 2 Zr; F to 1 Al"}}, "at_the_top": {"bonds_to_the_slab_Å": {"Zr1–Al(s)": [2.67, 2.8, 2.81, 2.85, 2.85], "Zr1–Zr(s)": [3.84, 3.85]}, "own_bonds_Å": {"F2–H3": 0.98}, "bader_charge_e": 0.37, "bader_charges_e": {"Zr1": 0.58, "F2": -0.79, "H3": 0.58}, "work_function_eV": {"clean": 4.21, "with_it": 3.93}, "d_band_centre_of_the_bonded_atoms_when_clean_eV": 1.24, "largest_move_of_a_slab_atom_Å": 0.42, "wavenumbers_cm-1": "55i 69 94 116 148 177 296 631 3003", "structure_Å": "Zr1 0.00 0.00 1.14; F2 -3.47 -1.93 2.14; H3 -2.70 -1.69 1.58; Zr(s) 1.88 2.10 -1.46; Zr(s) -2.09 -1.92 -1.46; Al(s) -0.04 0.02 -1.54; Al(s) -2.55 0.53 0.09; Al(s) -0.57 2.54 0.11; Al(s) 0.48 -2.48 -0.18; Al(s) 2.48 -0.47 -0.19"}}, "run_times": ["a search for a fragment's poses with the learned potential PET-MAD (86 atoms): 99 s on 16 vCPUs (AMD EPYC).", "a search for a step's saddles with the learned potential PET-MAD (87 atoms): 1,713 s on 16 vCPUs (AMD EPYC).", "rev-vdW-DF2 search for a saddle and its ends in our DFT code, with the learned potential PET-MAD choosing the steps (87 atoms): 792 s on 16 vCPUs (Intel Xeon).", "rev-vdW-DF2 relaxation of a slab in our DFT code (84 atoms): 34 s on 16 vCPUs (Intel Xeon).", "rev-vdW-DF2 single point on a slab in our DFT code, with a search for lower electronic states, 3 runs (84 to 87 atoms): 63 to 812 s each on 16 vCPUs (AMD EPYC, Intel Xeon).", "r²SCAN+rVV10 single point on a slab in our DFT code, with a search for lower electronic states, 2 runs (84 to 87 atoms): 99 to 136 s each on 16 vCPUs (AMD EPYC).", "optB88-vdW single point on a slab in our DFT code, with a search for lower electronic states, 2 runs (84 to 87 atoms): 29 to 56 s each on 16 vCPUs (AMD EPYC).", "RPBE single point on a slab in our DFT code, with a search for lower electronic states, 2 runs (84 to 87 atoms): 31 to 51 s each on 16 vCPUs (AMD EPYC, Intel Xeon).", "searches for saddles and their ends with a learned potential, and not DFT (87 atoms): 35 s on one shared H100.", "rev-vdW-DF2 force constants of an adsorbate by finite differences in our DFT code (87 atoms): 498 s on 16 vCPUs (Intel Xeon)."]}